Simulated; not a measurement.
{"property": "capture of carriers at a defect's level", "host": "4H-SiC", "formula": "SiC", "space_group": "P6_3mc", "defect": "Cu on a site of Si", "symbol": "Cu_Si", "level": "(-1/-2)", "lies_on": "the hexagonal site of Si", "series": ["Capture at the levels of Cu_Si in 4H-SiC", "Capture at the (-1/-2) level of Cu_Si in 4H-SiC, alone and with a neighbouring defect", "Capture at the (-1/-2) level of defects on a site of Si in 4H-SiC", "Capture at the (-1/-2) level of Cu on a group-IV site, in several hosts"], "method": "Every value is calculated by DFT, and not measured, in our plane-wave PAW DFT code. Each is under its method's name: the screened hybrid HSE06; DD-r²SCAN, which is r²SCAN with a share of 1/ε∞ = 0.151 of unscreened exact exchange; the middle-range hybrid HISS; or plain r²SCAN, whose gap is too narrow. The cell has 160 sites, on r²SCAN's lattice, with a shifted 2×2×2 k-mesh and smooth cutoffs centred on 390 eV (HSE06 and HISS) and 450 eV (DD-r²SCAN and r²SCAN). Each charge's start came from a search of many sites, shapes and spins in r²SCAN and HSE06. HSE06 relaxed those starts. To find two states that a downhill path joins, one charge's structure is then given the other charge and relaxed. Each method relaxed both states at those spins, and followed each along the line through the minima, with closed shells kept unpolarised. Lower electronic states were searched for at both minima's structures, and not at the other points. The points take a looser SCF tolerance than the default, which moved a test's energy by under 0.2 meV. Where the carrier leaves its orbital on the defect, the difference of the two curves is extended as a straight line. Levels have Kumagai and Oba's correction (Phys. Rev. B 89, 195205), and count from that method's own band edges. The ions beyond the cell are added, as a second vibration that a point charge displaces, to the relaxation energies, Huang–Rhys factors, light, barriers and cross-sections. Cross-sections follow Alkauskas, Yan and Van de Walle (Phys. Rev. B 90, 075202), on each method's anharmonic curves. All take HSE06's electron–phonon coupling with the bands within 26 meV of the edge, uncorrected for the cell's charge, and a point charge's Sommerfeld factor at HSE06's harmonic mean mass. That analysis is by our own code. There is no spin–orbit coupling, dispersion term, vibrational entropy or narrowing of the gap by vibrations.", "lab_check": {"result": "This kind missed most of the marks that were set before it was compared with measurements. Only its levels passed. The figures are HSE06's, mostly for Si, Ge and GaN, and no gate oxide or silicon nitride was checked.", "levels": "Passed in HSE06 and DD-r²SCAN, and missed in the other two. 55 of 57 were found, and missed by 0.13 eV on average (10% of the gap), and by up to 0.67. DD-r²SCAN's missed by 0.13, HISS's by 0.18 and r²SCAN's by 0.28. Differences within a host missed by 0.14 eV, which is 90% of their mean size, though those over 0.2 eV had the right sign in 93% of pairs. The only three in oxides (Ga₂O₃ and ZnO) were all about 0.4 eV too shallow (34 to 71% of their depth). HSE06's gaps of GaN and AlN are 8% too narrow, and the other hybrids' 5 to 16% too wide. Oxides' gaps may be further off.", "relaxation_energies": "Missed. 20 were too large by 0.17 eV on average (53% of the measured mean), as an offset and not a factor, and the other hybrids' were larger still. In GaN about 0.07 eV of that comes from how the measured ones are defined. Changes within a host were good to 28%, and those over 0.1 eV had the right sign in 96% of pairs. Ten phonon energies were 37% too low, largely as they leave out the ions beyond the cell.", "light": "Missed. All 16 energies were too low, by 0.45 eV on average (17%; DD-r²SCAN's missed by 12% and HISS's by 11%) and by up to 1.3 in ZnO, though changes over 0.2 eV within a host all had the right sign. Ten widths in GaN were within 11% on average, but their order was unreliable.", "cross_sections": "Missed badly. 30 of 44 got a value. The 16 that release under three times their relaxation energy were off by a median factor of 10, and by up to 10⁵. The other 14 were off by a median factor of about 6,000, and by up to 10¹⁰ or more, nearly all too low, as were all 7 at attractive centres.", "barriers": "Missed. The cross-sections' own had a value for only 11, which missed by 0.02 eV on average, or as much as their size. Of the 16 classical barriers on the curves, 8 were under 0.1 eV, and the rest were 0.12 to 2.3 eV. So a high barrier or a small cross-section here doesn't show that the real capture is slow."}, "known_error": "A random sample, of 69 levels of 25 defects, was repeated in HSE06 in a cell about twice as large, at one k-point. In gaps over 2 eV the levels moved by 0.3% of the gap on average, the relaxation energies by 1.5% of their mean and the barriers by 5% of theirs. In narrower gaps those were 1.3%, 7% and 27%, the last mostly in a few cases. Cross-sections typically moved under twofold, but at worst by over 10⁵ (in Ge). By the later, fuller set of those repeats, about one in nine distances between the minima, and one in seven Huang–Rhys factors, moved by 10% or more. Searching 26 crossings in all coordinates changed their barriers by about 20% of their mean, and lowered 5 by over 0.1 eV. In a small cell, VASP's HSE06 repeated 172 sums of the two relaxation energies to 0.3% of their mean in the wider gaps, and to 0.5% in the narrower. In one more it ended in another electronic state, and was 55% higher. A barrier that rests on an extended curve is rough. Searching 47 defects again, with three times the random moves, found a state that was over 0.1 eV lower at 5 of their 154 stable charges (3%), all in oxides.", "definitions": "Q is the mass-weighted distance along the straight line from the higher charge's minimum (x = 0) to the lower's (x = 1). A charge's relaxation energy is its energy at the other's structure above its own minimum. Its phonon energy is from the cell's curvature along Q about that minimum, and its Huang–Rhys factor counts the phonons in its relaxation. A barrier on the curves is the least classical energy at which the two states meet, with the carrier at its band's edge. Tunnelling or a crossing off the line can make a real activation energy far lower, and a repulsive centre's field adds to it. Marcus's is (released − λ)²/4λ, for the mean relaxation energy λ, where the two are within twofold. A capture is inverted if it releases more than the final charge's relaxation energy. Light's energies are vertical ones, between the level and that band's edge. They're given where they lie in the gap and both charges keep the carrier on the defect, and don't show that it glows. A width is at half height, for a Gaussian. It takes one vibration along the line for all those in the cell, and so is narrower than they would give wherever soft and stiff ones both take part. A cross-section is for direct capture by many phonons alone, into one final structure, and is the coefficient over √(3kT/m), with the density-of-states mass. It leaves out capture through excited or hydrogen-like states, other vibrations, Auger capture and light, so a real one can be far larger. The carrier is taken to be in its band, though many oxides trap holes by themselves. A host's atom between the sites, with an empty site beside it, has sometimes just swung aside by about 1 Å, with its bonds whole. A small v is a vacancy.", "band_gap_eV": {"HSE06": 3.14, "DD-r²SCAN": 3.5, "HISS": 3.68, "r²SCAN": 2.61}, "level_above_valence_band_eV": {"HSE06": 1.86, "DD-r²SCAN": 2.05, "HISS": 2.08, "r²SCAN": 1.64}, "distance_between_the_minima_u½Å": {"HSE06": 0.76, "DD-r²SCAN": 0.74, "HISS": 0.78, "r²SCAN": 0.71}, "longest_move_of_an_atom_Å": {"HSE06": 0.06, "DD-r²SCAN": 0.06, "HISS": 0.06, "r²SCAN": 0.05}, "part_of_each_relaxation_energy_from_ions_beyond_the_cell_eV": 0.09, "states": [{"charge": -1, "net_spin_μB": 2, "structure_in_HSE06": "One Cu lies on a 4-fold site of Si, with 4 C at 2.00 to 2.02 Å.", "relaxation_energy_eV": {"HSE06": 0.27, "DD-r²SCAN": 0.28, "HISS": 0.3, "r²SCAN": 0.25}, "phonon_energy_meV": {"HSE06": 52, "DD-r²SCAN": 53, "HISS": 54, "r²SCAN": 51}, "Huang_Rhys_factor": {"HSE06": 4.3, "DD-r²SCAN": 4.3, "HISS": 4.7, "r²SCAN": 3.8}}, {"charge": -2, "net_spin_μB": 1, "structure_in_HSE06": "One Cu lies on a 4-fold site of Si, with 4 C at 2.00 to 2.05 Å.", "relaxation_energy_eV": {"HSE06": 0.28, "DD-r²SCAN": 0.28, "HISS": 0.31, "r²SCAN": 0.25}, "phonon_energy_meV": {"HSE06": 53, "DD-r²SCAN": 54, "HISS": 55, "r²SCAN": 52}, "Huang_Rhys_factor": {"HSE06": 4.3, "DD-r²SCAN": 4.3, "HISS": 4.7, "r²SCAN": 3.8}}], "electron_capture": {"reaction": "Cu_Si(-1) + e⁻ → Cu_Si(-2)", "centre": "repulsive", "energy_released_eV": {"HSE06": 1.28, "DD-r²SCAN": 1.45, "HISS": 1.6, "r²SCAN": 0.97}, "barrier_rests_on_an_extended_curve_in": "HSE06, DD-r²SCAN, HISS and r²SCAN", "Marcus's_barrier_eV": {"HSE06": 0.91, "DD-r²SCAN": 1.23, "HISS": 1.38, "r²SCAN": 0.52}, "emitted_light_eV": {"HSE06": 1.0, "DD-r²SCAN": 1.17, "HISS": 1.29, "r²SCAN": 0.72}, "its_width_at_0_K_eV": {"HSE06": 0.34, "DD-r²SCAN": 0.34, "HISS": 0.35, "r²SCAN": 0.32}, "absorbed_light_that_frees_the_carrier_eV": {"HSE06": 1.56, "DD-r²SCAN": 1.73, "HISS": 1.9, "r²SCAN": 1.22}, "doubts_on_the_cross_section": "In HSE06 the capture releases over three times its relaxation energy, where one vibration gives far too little, and other routes usually take over. The coupling is that of one of several orbitals of nearly the same energy, so the carrier's own may differ.", "direct_multiphonon_cross_section_at_300_K_cm²": {"HSE06": 1.5e-22, "DD-r²SCAN": 8.5e-24, "HISS": 1.5e-24, "r²SCAN": 9e-21}, "its_range_among_the_hybrids_in_decades": 2.0, "in_HSE06": {"coupling_eV_per_u½Å": 0.018, "coupling_taken_at": "Cu_Si(-2)", "Sommerfeld_factor_at_300_K": 0.014, "coefficient_at_300_K_cm³_per_s": 2.9e-15, "cross_section_cm²": {"150 K": 2.3e-23, "450 K": 6.5e-22}, "its_activation_energy_near_300_K_eV": 0.08}}, "hole_capture": {"reaction": "Cu_Si(-2) + h⁺ → Cu_Si(-1)", "centre": "attractive", "energy_released_eV": {"HSE06": 1.86, "DD-r²SCAN": 2.05, "HISS": 2.08, "r²SCAN": 1.64}, "barrier_rests_on_an_extended_curve_in": "HSE06, DD-r²SCAN, HISS and r²SCAN", "barrier_on_the_curves_eV": {"DD-r²SCAN": "over 2.5", "HISS": "over 2.5"}, "Marcus's_barrier_eV": {"HSE06": 2.26, "DD-r²SCAN": "over 2.5", "HISS": "over 2.5", "r²SCAN": 1.93}, "emitted_light_eV": {"HSE06": 1.58, "DD-r²SCAN": 1.77, "HISS": 1.78, "r²SCAN": 1.39}, "its_width_at_0_K_eV": {"HSE06": 0.34, "DD-r²SCAN": 0.34, "HISS": 0.35, "r²SCAN": 0.32}, "absorbed_light_that_frees_the_carrier_eV": {"HSE06": 2.14, "DD-r²SCAN": 2.33, "HISS": 2.39, "r²SCAN": 1.89}, "doubts_on_the_cross_section": "In HSE06 the capture releases over three times its relaxation energy, where one vibration gives far too little, and other routes usually take over. An attractive centre often captures much faster through its hydrogen-like states.", "direct_multiphonon_cross_section_at_300_K_cm²": {"HSE06": 2.9e-23, "DD-r²SCAN": "under 1e-24", "HISS": 1.2e-24, "r²SCAN": 8.4e-22}, "in_HSE06": {"coupling_eV_per_u½Å": 0.066, "coupling_taken_at": "Cu_Si(-2)", "Sommerfeld_factor_at_300_K": 27.0, "coefficient_at_300_K_cm³_per_s": 2.7e-16, "cross_section_cm²": {"150 K": 2.3e-23, "450 K": 8.2e-23}, "its_activation_energy_near_300_K_eV": 0.04}}, "agreement_between_methods": {"the_level_lies": {"in the gap's upper half": "HSE06, DD-r²SCAN, HISS and r²SCAN"}, "the_lower_barrier_on_the_curves_is": {"the electron's": "HSE06, DD-r²SCAN, HISS and r²SCAN"}, "the_electron's_capture_is": {"inverted": "HSE06, DD-r²SCAN, HISS and r²SCAN"}, "the_hole's_capture_is": {"inverted": "HSE06, DD-r²SCAN, HISS and r²SCAN"}, "range_of_λ_among_the_hybrids_as_percent_of_its_mean": 10}, "atoms_in_HSE06": {"orbital_that_takes_the_carrier": "By Löwdin's projections at x = 0.5 and one k-point, which can make like atoms differ, it has 29% on C3 (mostly p), 26% on Cu1 (mostly d) and 16% on C4 (mostly p), and 4% on the half of the atoms that is furthest from the defect.", "bonds_and_near_distances_that_change_most_Å_from_-1_to_-2": ["C1–Cu1 1.996 → 2.049", "Si3–C3 1.856 → 1.805", "Si4–C4 1.856 → 1.811", "C3–Si2 1.856 → 1.820", "Si1–C2 1.856 → 1.830", "Si5–C3 1.839 → 1.816"], "columns": "atom | place at x = 0, in Å from the defect's middle | move to x = 1, in Å | moments at x = 0 and 1, in μB | Bader charges likewise", "nearest_atoms": ["Cu1 | 0.00 0.00 0.00 | 0.00 -0.01 -0.05 | 0.63 0.50 | 0.64 0.63", "C1 | 0.00 0.00 2.00 | 0.00 -0.01 0.00 | 0.03 0.01 | -2.67 -2.71", "C3 | -1.62 -0.94 -0.75 | -0.05 -0.01 0.02 | 0.25 0.03 | -2.44 -2.70", "C4 | 1.62 -0.94 -0.75 | 0.04 0.02 0.02 | 0.25 0.09 | -2.44 -2.61", "Si1 | 1.53 2.65 -0.06 | -0.01 -0.01 -0.01 | 0.03 0.02 | 2.85 2.86", "Si2 | -1.53 -2.65 -0.05 | -0.02 0.02 -0.01 | 0.03 0.01 | 2.85 2.86", "Si3 | -3.07 0.00 -0.06 | -0.01 -0.02 -0.01 | 0.03 0.00 | 2.85 2.87", "Si4 | 3.07 0.00 -0.05 | 0.01 -0.01 -0.01 | 0.03 0.01 | 2.85 2.87", "Si5 | -1.54 -0.89 -2.59 | -0.01 0.00 0.04 | 0.02 0.00 | 2.88 2.87"]}, "curves_in_HSE06": {"columns": "x | Q in u½Å | the cell's energy in eV above its own minimum, of Cu_Si(-1) | of Cu_Si(-2). Brackets mark a point that the curve leaves out, as one charge's electrons are changing their state there or before it, and a dash one that wasn't obtained.", "points": ["-3.85 | -2.93 | 2.595 | –", "-2.81 | -2.13 | 1.395 | –", "-1.82 | -1.38 | 0.595 | –", "-0.87 | -0.66 | 0.138 | (0.558)", "0.00 | 0.00 | 0.000 | 0.190", "0.25 | 0.19 | 0.012 | 0.107", "0.50 | 0.38 | 0.046 | 0.048", "0.75 | 0.57 | 0.104 | 0.012", "1.00 | 0.76 | 0.186 | 0.000", "1.85 | 1.41 | (0.499) | 0.144", "2.73 | 2.07 | – | 0.609", "3.61 | 2.74 | – | 1.409", "4.51 | 3.42 | – | 2.610"]}, "host_crystal": {"primitive_cell_Å": ["3.0779 0.0000 0.0000", "-1.5390 2.6655 0.0000", "0.0000 0.0000 10.0772"], "supercell_matrix": [[0, 4, 0], [2, -1, -1], [-5, -2, 0]], "nearest_image_Å": 12.3, "means_over_directions_in_r²SCAN": {"optical_permittivity": 6.64, "static_permittivity": 10.0, "mean_longitudinal_optical_phonon_meV": 121}, "masses_of_one_band_and_valley_in_HSE06": {"electron": {"density_of_states": 0.35, "harmonic_mean": 0.34}, "hole": {"density_of_states": 1.6, "harmonic_mean": 0.68}}}, "run_times": ["HSE06 relaxation and search for lower electronic states in our DFT code, 3 runs (160 atoms): 34 to 42 s each on one H100.", "HSE06 in our DFT code: both charges' relaxations, the points of both curves, and the searches for lower electronic states (160 atoms): 288 s on one H100.", "HSE06 relaxation of the perfect supercell, and band edges in the primitive cell, in our DFT code (160 atoms): 12 s on one H200.", "HSE06 electron–phonon couplings with the band edges in our DFT code (160 atoms): 104 s on one H100.", "DD-r²SCAN in our DFT code: both charges' relaxations, the points of both curves, and the searches for lower electronic states (160 atoms): 390 s on one H100.", "DD-r²SCAN relaxation of the perfect supercell, and band edges in the primitive cell, in our DFT code (160 atoms): 13 s on one H200.", "HISS in our DFT code: both charges' relaxations, the points of both curves, and the searches for lower electronic states (160 atoms): 342 s on one H100.", "HISS relaxation of the perfect supercell, and band edges in the primitive cell, in our DFT code (160 atoms): 33 s on one H200.", "r²SCAN in our DFT code: both charges' relaxations, the points of both curves, and the searches for lower electronic states (160 atoms): 1,126 s on 32 vCPUs (Intel Xeon).", "r²SCAN relaxation of the perfect supercell, and band edges in the primitive cell, in our DFT code (160 atoms): 23 s on 32 vCPUs (AMD EPYC)."]}